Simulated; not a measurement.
{"formula": "TiNiPd6", "space_group": "P4/mmm", "property": "magnetocrystalline anisotropy and orbital moments", "method": {"name": "r²SCAN with spin–orbit coupling, in the projected form, by second variation, summed by tetrahedra", "program": "dft", "known_error": "On 20 ferromagnetic metals in our tests, given their measured structures and orders, it had the measured easy direction for 16 and the anisotropy constant within a factor of two for 10, but another order can reverse its sign. r²SCAN has no unique form for spins that can tilt. On 60 random magnets with small cells, in the DFT code but with smearing, older PAW data and coarser k-meshes, the spin–orbit part in its multicollinear form, which we trust less, differed from the projected form's by a median of 21%, and had the other sign for 6. In the projected form, second variation came within 10% of self-consistent runs for 56 of the 58 of those that had both."}, "notes": ["The anisotropy is for 0 K, and includes the dipolar energy. We haven't tested the orbital moments against measurements.", "An element's sites are numbered as they come in the structure.", "The remaining notes are on the crystal's structure and ground state.", "A non-collinear magnetic order, of which none was calculated, may be lower.", "r²SCAN can give a metal moments that are too large, or that the real one lacks, and can choose the wrong order."], "values": {"anisotropy_constant_MJ_per_m3": -0.18, "anisotropy_energy_meV_per_magnetic_atom": -0.13, "easy_plane_at_right_angles_to": "c", "direction_is_clear_of_the_k_point_error": true, "orbital_moments_μB": {"spins along c": {"Ni": 0.082, "Pd2": 0.004}, "spins along a": {"Ni": 0.094, "Pd2": 0.002}}}, "structure": {"cell": {"a": 5.478, "c": 3.858}, "sites": [["Ti", "1a", 0, 0, 0], ["Ni", "1c", 0.5, 0.5, 0], ["Pd", "2f", 0, 0.5, 0], ["Pd", "4k", 0.2497, 0.2497, 0.5]], "relaxed_in": "r²SCAN", "starting_structure": "a calculated one from the Alexandria database"}, "ground_state": {"method": "r²SCAN", "program": "dft", "energy_above_hull_meV_per_atom": 42, "magnetic_order": "antiferromagnetic"}, "notes_on_the_results": {"notes": ["In the calculated order, spins are parallel out to 3.86 Å, and opposed in all of the Ni–Ni pairs at 5.48 Å and in all at 6.70 Å. The real crystal's pattern can be another.", "Spin–orbit coupling is added to the collinear state by second variation. In r²SCAN the spin moments within atomic spheres are Ni ±1.29 μB.", "The spins lie in the plane at right angles to c. Along c they cost 0.132 meV per magnetic atom more, so K = −0.183 MJ/m³, to within about 0.006 from the k-points and how they are summed.", "In meV per magnetic atom, the energy along a less that along c is made of −0.130 from spin–orbit coupling in second variation with smearing, −0.009 from removing the smearing and +0.006 from the dipolar fields between the atoms (without a sample's shape). Half the change in each element's spin–orbit energy is Ti +0.001, Ni −0.036, Pd −0.097. That splits what two elements cause together equally between them, and would add up to the first part if second order were exact.", "Orbital moments are means over a site's atoms, projected on orthogonalised (Löwdin) atomic orbitals, in second variation, and positive where parallel to the atom's spin.", "The dipolar part is summed over the spin density of the run without spin–orbit coupling. It leaves out each atom's field on itself, taking an atom to be all the points that lie nearest to it.", "In its projected form, r²SCAN sees the spin density only along the direction that is being tested, so a tilt of the spins away from that direction has no exchange field.", "The finest k-mesh has 2,000 points. The directions' energies are summed on it by tetrahedra, which have no smearing but converge more slowly with the k-mesh. The density, the spin and orbital moments and the elements' shares have a Gaussian smearing of 0.1 eV. The PAW data and the cutoff, of 528 eV, are the defaults of the DFT code."]}, "run_times": {"this_property": ["r²SCAN single point (16 atoms, 250 k-points, spin-polarised): 58 s on 8 vCPUs (Intel Xeon).", "NumPy and SciPy, dipolar sum over the spin density: 9 s on 8 vCPUs (Intel Xeon).", "r²SCAN single point with force-theorem magnetic anisotropy, continued from the converged state (16 atoms, 250 k-points, 2,000-point k-mesh for the non-self-consistent bands, spin-polarised): 8.2 min on 8 vCPUs (Intel Xeon).", "Together these used 74 vCPU-minutes."]}}